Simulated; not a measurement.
{"property": "capture of carriers at a defect's level", "host": "wurtzite AlN", "formula": "AlN", "space_group": "P6_3mc", "defect": "Ru on a site of Al", "symbol": "Ru_Al", "level": "(0/-1)", "series": ["Capture at the levels of Ru_Al in wurtzite AlN", "Capture at the (0/-1) level of Ru_Al in wurtzite AlN, alone and with a neighbouring defect", "Capture at the (0/-1) level of defects on a site of Al in wurtzite AlN", "Capture at the (0/-1) level of Ru on a cation's site, in several hosts"], "method": "Every value is calculated by DFT, and not measured, in our plane-wave PAW DFT code. Each is under its method's name: the screened hybrid HSE06; DD-r²SCAN, which is r²SCAN with a share of 1/ε∞ = 0.236 of unscreened exact exchange; the middle-range hybrid HISS; or plain r²SCAN, whose gap is too narrow. The cell has 160 sites, on r²SCAN's lattice, with one mean-value k-point and smooth cutoffs centred on 480 eV (HSE06 and HISS) and 510 eV (DD-r²SCAN and r²SCAN). Each charge's start came from a search of many sites, shapes and spins in r²SCAN and HSE06. HSE06 relaxed those starts. To find two states that a downhill path joins, one charge's structure is then given the other charge and relaxed. Each method relaxed both states at those spins, and followed each along the line through the minima, with closed shells kept unpolarised. Lower electronic states were searched for at both minima's structures, and not at the other points. The points take a looser SCF tolerance than the default, which moved a test's energy by under 0.2 meV. Where the carrier leaves its orbital on the defect, the difference of the two curves is extended as a straight line. Levels have Kumagai and Oba's correction (Phys. Rev. B 89, 195205), and count from that method's own band edges. The ions beyond the cell are added, as a second vibration that a point charge displaces, to the relaxation energies, Huang–Rhys factors, light, barriers and cross-sections. Cross-sections follow Alkauskas, Yan and Van de Walle (Phys. Rev. B 90, 075202), on each method's anharmonic curves. All take HSE06's electron–phonon coupling with the bands within 26 meV of the edge, uncorrected for the cell's charge, and a point charge's Sommerfeld factor at HSE06's harmonic mean mass. That analysis is by our own code. There is no spin–orbit coupling, dispersion term, vibrational entropy or narrowing of the gap by vibrations.", "lab_check": {"result": "This kind missed most of the marks that were set before it was compared with measurements. Only its levels passed. The figures are HSE06's, mostly for Si, Ge and GaN, and no gate oxide or silicon nitride was checked.", "levels": "Passed in HSE06 and DD-r²SCAN, and missed in the other two. 55 of 57 were found, and missed by 0.13 eV on average (10% of the gap), and by up to 0.67. DD-r²SCAN's missed by 0.13, HISS's by 0.18 and r²SCAN's by 0.28. Differences within a host missed by 0.14 eV, which is 90% of their mean size, though those over 0.2 eV had the right sign in 93% of pairs. The only three in oxides (Ga₂O₃ and ZnO) were all about 0.4 eV too shallow (34 to 71% of their depth). HSE06's gaps of GaN and AlN are 8% too narrow, and the other hybrids' 5 to 16% too wide. Oxides' gaps may be further off.", "relaxation_energies": "Missed. 20 were too large by 0.17 eV on average (53% of the measured mean), as an offset and not a factor, and the other hybrids' were larger still. In GaN about 0.07 eV of that comes from how the measured ones are defined. Changes within a host were good to 28%, and those over 0.1 eV had the right sign in 96% of pairs. Ten phonon energies were 37% too low, largely as they leave out the ions beyond the cell.", "light": "Missed. All 16 energies were too low, by 0.45 eV on average (17%; DD-r²SCAN's missed by 12% and HISS's by 11%) and by up to 1.3 in ZnO, though changes over 0.2 eV within a host all had the right sign. Ten widths in GaN were within 11% on average, but their order was unreliable.", "cross_sections": "Missed badly. 30 of 44 got a value. The 16 that release under three times their relaxation energy were off by a median factor of 10, and by up to 10⁵. The other 14 were off by a median factor of about 6,000, and by up to 10¹⁰ or more, nearly all too low, as were all 7 at attractive centres.", "barriers": "Missed. The cross-sections' own had a value for only 11, which missed by 0.02 eV on average, or as much as their size. Of the 16 classical barriers on the curves, 8 were under 0.1 eV, and the rest were 0.12 to 2.3 eV. So a high barrier or a small cross-section here doesn't show that the real capture is slow."}, "known_error": "A random sample, of 69 levels of 25 defects, was repeated in HSE06 in a cell about twice as large, at one k-point. In gaps over 2 eV the levels moved by 0.3% of the gap on average, the relaxation energies by 1.5% of their mean and the barriers by 5% of theirs. In narrower gaps those were 1.3%, 7% and 27%, the last mostly in a few cases. Cross-sections typically moved under twofold, but at worst by over 10⁵ (in Ge). By the later, fuller set of those repeats, about one in nine distances between the minima, and one in seven Huang–Rhys factors, moved by 10% or more. Searching 26 crossings in all coordinates changed their barriers by about 20% of their mean, and lowered 5 by over 0.1 eV. In a small cell, VASP's HSE06 repeated 172 sums of the two relaxation energies to 0.3% of their mean in the wider gaps, and to 0.5% in the narrower. In one more it ended in another electronic state, and was 55% higher. A barrier that rests on an extended curve is rough. Searching 47 defects again, with three times the random moves, found a state that was over 0.1 eV lower at 5 of their 154 stable charges (3%), all in oxides.", "definitions": "Q is the mass-weighted distance along the straight line from the higher charge's minimum (x = 0) to the lower's (x = 1). A charge's relaxation energy is its energy at the other's structure above its own minimum. Its phonon energy is from the cell's curvature along Q about that minimum, and its Huang–Rhys factor counts the phonons in its relaxation. A barrier on the curves is the least classical energy at which the two states meet, with the carrier at its band's edge. Tunnelling or a crossing off the line can make a real activation energy far lower, and a repulsive centre's field adds to it. Marcus's is (released − λ)²/4λ, for the mean relaxation energy λ, where the two are within twofold. A capture is inverted if it releases more than the final charge's relaxation energy. Light's energies are vertical ones, between the level and that band's edge. They're given where they lie in the gap and both charges keep the carrier on the defect, and don't show that it glows. A width is at half height, for a Gaussian. It takes one vibration along the line for all those in the cell, and so is narrower than they would give wherever soft and stiff ones both take part. A cross-section is for direct capture by many phonons alone, into one final structure, and is the coefficient over √(3kT/m), with the density-of-states mass. It leaves out capture through excited or hydrogen-like states, other vibrations, Auger capture and light, so a real one can be far larger. The carrier is taken to be in its band, though many oxides trap holes by themselves. A host's atom between the sites, with an empty site beside it, has sometimes just swung aside by about 1 Å, with its bonds whole. A small v is a vacancy.", "notes_with_values_in_HSE06_unless_they_name_another_method": ["Some of these results are doubtful; see the notes after them."], "band_gap_eV": {"HSE06": 5.59, "DD-r²SCAN": 6.65, "HISS": 6.62, "r²SCAN": 4.91}, "level_above_valence_band_eV": {"HSE06": 3.48, "DD-r²SCAN": 3.92, "HISS": 3.81, "r²SCAN": 3.04}, "distance_between_the_minima_u½Å": {"HSE06": 1.05, "DD-r²SCAN": 0.95, "HISS": 1.04, "r²SCAN": 0.95}, "longest_move_of_an_atom_Å": {"HSE06": 0.13, "DD-r²SCAN": 0.13, "HISS": 0.14, "r²SCAN": 0.12}, "part_of_each_relaxation_energy_from_ions_beyond_the_cell_eV": 0.2, "states": [{"charge": 0, "net_spin_μB": 1, "structure_in_HSE06": "One Ru lies on a 4-fold site of Al, with 4 N at 2.01 to 2.10 Å.", "relaxation_energy_eV": {"HSE06": 0.72, "DD-r²SCAN": 0.73, "HISS": 0.79, "r²SCAN": 0.66}, "phonon_energy_meV": {"HSE06": 65, "DD-r²SCAN": 72, "HISS": 70, "r²SCAN": 67}, "Huang_Rhys_factor": {"HSE06": 9.9, "DD-r²SCAN": 9.1, "HISS": 10.0, "r²SCAN": 8.6}}, {"charge": -1, "net_spin_μB": 2, "relaxation_energy_eV": {"HSE06": 0.73, "DD-r²SCAN": 0.75, "HISS": 0.81, "r²SCAN": 0.67}, "phonon_energy_meV": {"HSE06": 62, "DD-r²SCAN": 70, "HISS": 67, "r²SCAN": 65}, "Huang_Rhys_factor": {"HSE06": 10.0, "DD-r²SCAN": 9.6, "HISS": 11.0, "r²SCAN": 9.0}}], "electron_capture": {"reaction": "Ru_Al(0) + e⁻ → Ru_Al(-1)", "centre": "neutral", "energy_released_eV": {"HSE06": 2.12, "DD-r²SCAN": 2.73, "HISS": 2.8, "r²SCAN": 1.87}, "Marcus's_barrier_eV": {"HSE06": 0.66, "DD-r²SCAN": 1.34, "HISS": 1.26, "r²SCAN": 0.54}, "emitted_light_eV": {"HSE06": 1.39, "DD-r²SCAN": 1.98, "HISS": 2.0, "r²SCAN": 1.2}, "its_width_at_0_K_eV": {"HSE06": 0.56, "DD-r²SCAN": 0.59, "HISS": 0.6, "r²SCAN": 0.55}, "absorbed_light_that_frees_the_carrier_eV": {"HSE06": 2.84, "DD-r²SCAN": 3.46, "HISS": 3.59, "r²SCAN": 2.52}, "doubts_on_the_cross_section": "The coupling along the line is very weak, as it is where symmetry forbids it, so other vibrations, or a band just past the edge, may carry the capture.", "direct_multiphonon_cross_section_at_300_K_cm²": {"HSE06": 1.4e-22, "DD-r²SCAN": "under 1e-24", "HISS": "under 1e-24", "r²SCAN": 9.4e-22}, "in_HSE06": {"coupling_eV_per_u½Å": 0.0013, "coupling_taken_at": "Ru_Al(-1)", "Sommerfeld_factor_at_300_K": 1.0, "coefficient_at_300_K_cm³_per_s": 3e-15, "cross_section_cm²": {"150 K": 1.1e-22, "450 K": 2.9e-22}, "its_activation_energy_near_300_K_eV": 0.03}}, "hole_capture": {"reaction": "Ru_Al(-1) + h⁺ → Ru_Al(0)", "centre": "attractive", "energy_released_eV": {"HSE06": 3.48, "DD-r²SCAN": 3.92, "HISS": 3.81, "r²SCAN": 3.04}, "barrier_rests_on_an_extended_curve_in": "HSE06, DD-r²SCAN, HISS and r²SCAN", "barrier_on_the_curves_eV": {"HSE06": "over 2.5", "DD-r²SCAN": "over 2.5", "HISS": "over 2.5"}, "Marcus's_barrier_eV": {"HSE06": "over 2.5", "DD-r²SCAN": "over 2.5", "HISS": "over 2.5", "r²SCAN": 2.12}, "emitted_light_eV": {"HSE06": 2.75, "DD-r²SCAN": 3.19, "HISS": 3.02, "r²SCAN": 2.38}, "its_width_at_0_K_eV": {"HSE06": 0.55, "DD-r²SCAN": 0.57, "HISS": 0.58, "r²SCAN": 0.53}, "absorbed_light_that_frees_the_carrier_eV": {"HSE06": 4.21, "DD-r²SCAN": 4.67, "HISS": 4.62, "r²SCAN": 3.71}, "doubts_on_the_cross_section": "In HSE06 the capture releases over three times its relaxation energy, where one vibration gives far too little, and other routes usually take over. The coupling along the line is very weak, as it is where symmetry forbids it, so other vibrations, or a band just past the edge, may carry the capture. An attractive centre often captures much faster through its hydrogen-like states.", "direct_multiphonon_cross_section_at_300_K_cm²": {"HSE06": "under 1e-24", "DD-r²SCAN": "under 1e-24", "HISS": "under 1e-24", "r²SCAN": "under 1e-24"}, "in_HSE06": {"coupling_eV_per_u½Å": 0.0001, "coupling_taken_at": "Ru_Al(0)", "Sommerfeld_factor_at_300_K": 16.0}}, "agreement_between_methods": {"the_level_lies": {"in the gap's upper half": "HSE06, DD-r²SCAN, HISS and r²SCAN"}, "the_lower_barrier_on_the_curves_is": {"the electron's": "HSE06, DD-r²SCAN, HISS and r²SCAN"}, "the_electron's_capture_is": {"inverted": "HSE06, DD-r²SCAN, HISS and r²SCAN"}, "the_hole's_capture_is": {"inverted": "HSE06, DD-r²SCAN, HISS and r²SCAN"}, "range_of_λ_among_the_hybrids_as_percent_of_its_mean": 10}, "atoms_in_HSE06": {"orbital_that_takes_the_carrier": "By Löwdin's projections at x = 0.5 and one k-point, which can make like atoms differ, it has 57% on Ru1 (mostly d), 11% on N1 (mostly p) and 10% on N2 (mostly p), and 1% on the half of the atoms that is furthest from the defect.", "bonds_and_near_distances_that_change_most_Å_from_0_to_-1": ["N1–Ru1 2.014 → 2.116", "N2–Ru1 2.016 → 2.114", "N3–Ru1 2.018 → 2.112", "N2–Al2 1.884 → 1.820", "N1–Al3 1.884 → 1.820", "Al1–N1 1.883 → 1.845"], "columns": "atom | place at x = 0, in Å from the defect's middle | move to x = 1, in Å | moments at x = 0 and 1, in μB | Bader charges likewise", "nearest_atoms": ["Ru1 | 0.00 0.00 0.00 | 0.00 -0.05 0.01 | 0.67 1.42 | 1.07 0.79", "N1 | -1.66 -1.06 -0.40 | -0.13 -0.03 -0.02 | 0.05 0.09 | -2.12 -2.27", "N3 | -0.01 1.98 -0.40 | 0.00 0.04 -0.01 | 0.06 0.09 | -2.19 -2.27", "N4 | 0.00 -0.04 2.10 | 0.00 -0.01 0.04 | 0.01 0.01 | -2.15 -2.21", "Al1 | -1.59 -0.99 -2.27 | -0.01 0.00 0.03 | 0.00 0.01 | 2.48 2.48", "Al2 | 3.12 -0.07 0.23 | 0.01 0.01 0.00 | 0.01 0.03 | 2.48 2.48", "Al3 | -3.13 -0.06 0.23 | -0.01 0.00 0.00 | 0.01 0.03 | 2.48 2.48"]}, "curves_in_HSE06": {"columns": "x | Q in u½Å | the cell's energy in eV above its own minimum, of Ru_Al(0) | of Ru_Al(-1). Brackets mark a point that the curve leaves out, as one charge's electrons are changing their state there or before it, and a dash one that wasn't obtained.", "points": ["-2.07 | -2.17 | 2.611 | (5.113)", "-1.54 | -1.62 | 1.409 | 3.526", "-1.02 | -1.08 | 0.609 | 2.222", "-0.51 | -0.53 | 0.147 | 1.221", "0.00 | 0.00 | 0.000 | 0.529", "0.25 | 0.26 | 0.034 | 0.296", "0.50 | 0.53 | 0.135 | 0.130", "0.75 | 0.79 | 0.299 | 0.032", "1.00 | 1.05 | 0.523 | 0.000", "1.52 | 1.60 | (1.138) | 0.136", "2.09 | 2.20 | – | 0.591", "2.70 | 2.84 | – | 1.388", "3.35 | 3.52 | – | 2.585"]}, "host_crystal": {"primitive_cell_Å": ["3.1071 0.0000 0.0000", "-1.5536 2.6908 0.0000", "0.0000 0.0000 4.9789"], "supercell_matrix": [[-4, 0, 0], [1, -2, 2], [2, 5, 0]], "nearest_image_Å": 12.4, "means_over_directions_in_r²SCAN": {"optical_permittivity": 4.24, "static_permittivity": 8.23, "mean_longitudinal_optical_phonon_meV": 113}, "masses_of_one_band_and_valley_in_HSE06": {"electron": {"density_of_states": 0.3, "harmonic_mean": 0.3}, "hole": {"density_of_states": 1.6, "harmonic_mean": 0.64}}}, "notes_on_the_results": {"notes_with_values_in_HSE06_unless_they_name_another_method": ["In the search for starts Ru_Al(-1) had another spin within 0.1 eV, so its spin is undecided."]}, "run_times": ["HSE06 relaxation and search for lower electronic states in our DFT code, 3 runs (160 atoms): 24 to 48 s each on one H200.", "HSE06 in our DFT code: both charges' relaxations, the points of both curves, and the searches for lower electronic states (160 atoms): 198 s on one H200.", "HSE06 relaxation of the perfect supercell, and band edges in the primitive cell, in our DFT code (160 atoms): 16 s on one H200.", "HSE06 electron–phonon couplings with the band edges in our DFT code (160 atoms): 119 s on one H200.", "DD-r²SCAN in our DFT code: both charges' relaxations, the points of both curves, and the searches for lower electronic states (160 atoms): 284 s on one H200.", "DD-r²SCAN relaxation of the perfect supercell, and band edges in the primitive cell, in our DFT code (160 atoms): 17 s on one H200.", "HISS in our DFT code: both charges' relaxations, the points of both curves, and the searches for lower electronic states (160 atoms): 317 s on one H200.", "HISS relaxation of the perfect supercell, and band edges in the primitive cell, in our DFT code (160 atoms): 34 s on one H200.", "r²SCAN in our DFT code: both charges' relaxations, the points of both curves, and the searches for lower electronic states (160 atoms): 714 s on 32 vCPUs (Intel Xeon).", "r²SCAN relaxation of the perfect supercell, and band edges in the primitive cell, in our DFT code (160 atoms): 12 s on one H200."]}